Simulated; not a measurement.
{"material": "amorphous SiO₂/largely crystalline HfO₂ with an oxide layer of Mg, at 3.6×10¹⁴ cations/cm²", "family": "thinner and thicker dipole layers between amorphous silica and largely crystalline hafnia", "design": {"dopant": "Mg", "codopant": null, "share": 50, "cations": 4}, "added_cations_1e14_per_cm2": {"Mg": 3.63}, "method": "Learned potentials made this structure. NEP89 quenched the two films, and PET-MAD relaxed them, and then, with every mass set to 25 u, melted the middle of the stack at 5000 K, held it at 3200 K for 4.5 ps, cooled it to 1400 K in 9 ps and then to 100 K, and relaxed it. r²SCAN at 500 eV (PAW, Γ point, dipole correction) then relaxed it for up to 12 steps, towards 0.12 eV/Å. Atoms tagged 0 stayed where the potentials put them, and those tagged 2 moved as one body. The undoped stacks' and crystalline oxides' values were calculated beforehand in the DFT code, with the same PAW files. A threshold shift is the vacuum step of a blank, which is the same stack with a layer of HfO₂, less this stack's. The blank's layer has as many cations as this one. What HSE06 adds to the blank is taken from a blank with eight. No cell was tested for whether bonds still join the silica to the hafnia.", "check_against_measurements": "At this dose the method failed its check. With La, Al and Y, mean shifts from the blank were 0.165 V off, where predicting no shift gives 0.166, though the three came out in the measured order. From the stack with no layer, which wasn't the check's zero, they were 0.05 V off. The measured values were interpolated or scaled from other doses, and the other elements and quantities are unchecked at this one. Measured with Mg alone, in other stacks: −0.2 V (Ritzenthaler et al., ICICDT 2015) and −0.5 V (Sato et al., VLSI Symposium 2008), both at unknown doses.", "limits": "There is no silicon channel, gate metal or fixed charge, and the layer was put at the interface by hand. The potentials have no explicit long-range electrostatics. PET-MAD's energies favour large dipoles more than r²SCAN's do, so it probably exaggerates differences between layers. The slab's free faces can set its gap. The melt's height is fixed by an assumed volume for each oxide, which the added thickness mostly repeats.", "note": "This is one small glass. Its step scatters from glass to glass by 0.6 to 1.2 V, depending on the layer, so only the mean of many is a prediction. A state's shares are as the DFT code divides it among the atoms, and another division would give other shares.", "zero_of_the_shifts": "The blank only adds HfO₂ to HfO₂, which should shift nothing, yet its vacuum step lies 0.21 ± 0.05 V from that of the stack with no layer, for an unknown cause. So the zero of these shifts is unsure by about that much, and those from the blank were mostly more negative than the measured ones.", "threshold_shift_of_all_cells_V": {"mean": -0.235, "standard_error": 0.078, "cells": 127, "mean_from_the_stack_with_no_layer": -0.021}, "left_out_of_the_mean_because": "the gap was under 0.2 eV", "r2SCAN": {"vacuum_step_hafnia_less_silica_eV": -2.675, "slab_gap_eV": 0.054, "highest_filled_state_shares": {"O": 0.95, "Si": 0.05, "Hf": 0.0, "Mg": 0.0}, "lowest_empty_state_shares": {"O": 0.4, "Si": 0.0, "Hf": 0.6, "Mg": 0.0}, "threshold_shift_V": 2.016, "largest_force_left_eV_per_angstrom": 0.081, "dopants": {"Mg": {"effective_coordination_number": 4.32, "oxygen_bond_angstrom": 2.01, "share_of_its_oxygens_on_Si": 0.53, "share_of_its_oxygens_on_Hf": 0.6}}, "Si_O_Si_bridges": 41, "oxygens_on_one_Si": 13, "O_O_bonds": 0}, "structure_from_the_learned_potentials": {"cell_angstrom": [10.5, 10.5, 27.0], "elements": "O O Si O O Si O O O O Si Si O Si O O Si Si Si O Si O O O Si Si O O O O Si Si O O O O Si O O O O O Si O Si Si O Si O O O O Si O O O O O O O O Si O Si Si Si O O Si O O O O O Hf O O O O O O Hf Hf Hf Hf O Hf Hf O O O O O O O Hf O Hf O O O O O O Hf O Hf Hf O O Hf O Hf O O O O O Hf Hf Hf O O Hf O O O Hf O O O Hf Hf O O Hf O O O O Hf Hf O O Mg O O Mg Mg O Mg O", "tags": "10011100110111100111001010010100011010000001010000110001011001111111010121122121211112211111222221211221122211222122111111112222111221221211222211111111", "positions_angstrom": [[0.67, 5.38, 12.374], [4.109, 6.675, 7.228], [1.584, 4.051, 7.751], [6.625, 2.483, 13.96], [6.399, 4.886, 12.911], [0.908, 6.695, 13.219], [2.352, 7.379, 5.474], [8.678, 5.124, 7.368], [3.645, 1.831, 10.148], [8.781, 3.428, 9.472], [1.629, 8.667, 6.195], [7.194, 4.072, 14.096], [9.432, 10.06, 11.954], [1.56, 8.861, 9.351], [4.105, 9.162, 11.854], [1.655, 8.47, 7.821], [7.398, 9.168, 8.284], [9.389, 10.002, 10.337], [6.582, 1.835, 12.446], [10.377, 2.921, 11.568], [3.836, 0.393, 6.052], [2.869, 3.189, 7.283], [4.866, 9.58, 14.402], [0.127, 3.354, 7.586], [3.352, 7.72, 11.646], [7.943, 5.652, 6.004], [7.91, 9.407, 5.184], [0.05, 8.955, 9.883], [6.96, 10.434, 7.364], [2.538, 7.934, 10.242], [5.672, 6.67, 7.647], [6.789, 10.482, 5.743], [5.194, 10.15, 5.502], [2.055, 10.451, 9.394], [6.622, 9.494, 18.072], [5.534, 3.272, 6.409], [9.98, 9.375, 13.297], [0.074, 8.82, 5.707], [6.182, 8.06, 8.343], [6.534, 6.389, 6.316], [7.602, 4.289, 5.131], [2.514, 9.981, 5.801], [3.943, 3.288, 6.053], [3.536, 0.983, 12.863], [9.007, 8.393, 5.91], [4.591, 10.216, 12.955], [3.984, 0.674, 7.658], [2.973, 6.073, 6.222], [8.116, 2.613, 7.034], [3.692, 1.853, 5.299], [8.729, 4.162, 13.945], [1.805, 4.257, 9.295], [9.042, 3.619, 7.882], [3.614, 4.779, 5.399], [7.008, 1.477, 5.098], [8.718, 9.523, 14.36], [8.846, 6.849, 5.357], [2.294, 7.473, 12.828], [4.858, 6.324, 14.333], [8.65, 8.45, 7.508], [5.913, 5.393, 8.615], [3.175, 0.954, 8.971], [7.899, 2.013, 11.585], [9.204, 2.394, 10.641], [3.74, 2.291, 11.761], [5.576, 6.281, 12.905], [6.659, 7.529, 12.879], [4.491, 6.561, 11.704], [7.038, 2.917, 5.868], [7.935, 9.549, 9.764], [1.665, 5.462, 6.973], [5.325, 2.54, 11.745], [0.444, 6.101, 21.895], [1.513, 2.842, 17.701], [2.853, 4.347, 17.819], [8.084, 7.842, 19.886], [5.364, 0.847, 20.082], [9.21, 6.159, 18.282], [8.129, 2.59, 21.841], [3.596, 9.701, 18.099], [0.439, 2.601, 21.9], [6.82, 8.874, 14.223], [2.685, 7.743, 17.795], [10.464, 6.311, 16.522], [5.18, 6.151, 16.266], [0.437, 9.603, 21.902], [6.836, 4.341, 21.468], [7.764, 7.86, 17.778], [9.194, 9.617, 18.12], [10.244, 7.824, 12.979], [8.996, 0.942, 16.244], [4.037, 6.071, 18.253], [8.084, 4.339, 19.883], [8.129, 9.587, 21.847], [5.363, 4.346, 20.078], [1.586, 7.852, 21.472], [0.114, 0.849, 20.084], [2.696, 1.032, 17.715], [2.834, 7.858, 19.886], [6.159, 0.228, 12.638], [1.035, 0.55, 16.711], [8.084, 0.838, 19.888], [5.363, 7.85, 20.08], [9.172, 2.576, 18.276], [5.303, 2.552, 16.31], [0.112, 7.851, 20.086], [4.248, 2.597, 20.367], [6.835, 7.842, 21.471], [9.612, 4.395, 16.482], [6.527, 7.985, 15.929], [1.584, 0.851, 21.476], [8.133, 6.086, 21.841], [9.5, 2.596, 20.37], [6.708, 2.742, 17.758], [5.687, 2.595, 21.895], [2.88, 9.603, 21.846], [2.703, 3.352, 12.174], [4.091, 2.557, 18.183], [8.002, 4.373, 17.758], [10.104, 9.646, 16.206], [10.399, 2.448, 16.505], [3.548, 1.385, 15.914], [3.995, 7.786, 16.386], [7.649, 0.789, 17.779], [2.835, 4.349, 19.882], [2.885, 6.102, 21.836], [2.882, 2.604, 21.844], [9.502, 6.095, 20.369], [4.096, 4.348, 16.251], [0.638, 10.051, 14.223], [1.574, 5.889, 17.649], [9.498, 9.598, 20.373], [6.833, 0.842, 21.473], [6.153, 0.73, 16.31], [5.691, 6.095, 21.892], [4.252, 6.098, 20.364], [6.731, 6.044, 17.668], [0.114, 4.346, 20.084], [0.748, 2.594, 14.734], [1.004, 8.283, 16.888], [1.589, 4.349, 21.47], [4.247, 9.599, 20.371], [5.686, 9.594, 21.899], [2.834, 0.856, 19.889], [2.003, 1.118, 14.506], [6.632, 4.339, 15.649], [9.1, 7.775, 16.22], [1.353, 4.167, 11.051], [5.096, 9.509, 16.629], [9.652, 1.015, 9.858], [10.461, 3.765, 13.35], [0.853, 6.266, 14.778]]}, "structure_after_r2SCAN": {"cell_angstrom": [10.5, 10.5, 27.0], "elements": "O O Si O O Si O O O O Si Si O Si O O Si Si Si O Si O O O Si Si O O O O Si Si O O O O Si O O O O O Si O Si Si O Si O O O O Si O O O O O O O O Si O Si Si Si O O Si O O O O O Hf O O O O O O Hf Hf Hf Hf O Hf Hf O O O O O O O Hf O Hf O O O O O O Hf O Hf Hf O O Hf O Hf O O O O O Hf Hf Hf O O Hf O O O Hf O O O Hf Hf O O Hf O O O O Hf Hf O O Mg O O Mg Mg O Mg O", "tags": "10011100110111100111001010010100011010000001010000110001011001111111010121122121211112211111222221211221122211222122111111112222111221221211222211111111", "positions_angstrom": [[0.602, 5.793, 12.354], [4.109, 6.675, 7.228], [1.584, 4.051, 7.751], [6.49, 2.934, 13.835], [6.361, 5.358, 12.866], [0.899, 7.081, 13.244], [2.352, 7.379, 5.474], [8.678, 5.124, 7.368], [3.542, 1.984, 10.077], [8.783, 3.607, 9.472], [1.629, 8.667, 6.195], [7.073, 4.484, 14.049], [9.4, 10.325, 11.896], [1.538, 9.192, 9.235], [4.056, 9.572, 11.904], [1.655, 8.47, 7.821], [7.398, 9.168, 8.284], [9.363, 10.208, 10.279], [6.531, 2.238, 12.35], [10.375, 3.219, 11.571], [3.836, 0.393, 6.052], [2.869, 3.189, 7.283], [4.816, 10.135, 14.402], [0.127, 3.354, 7.586], [3.329, 8.14, 11.617], [7.943, 5.652, 6.004], [7.91, 9.407, 5.184], [0.047, 9.203, 9.832], [6.96, 10.434, 7.364], [2.544, 8.4, 10.228], [5.672, 6.67, 7.647], [6.789, 10.482, 5.743], [5.194, 10.15, 5.502], [1.867, 10.812, 9.063], [6.471, 10.132, 18.0], [5.534, 3.272, 6.409], [9.957, 9.823, 13.298], [0.074, 8.82, 5.707], [6.182, 8.06, 8.343], [6.534, 6.389, 6.316], [7.602, 4.289, 5.131], [2.514, 9.981, 5.801], [3.943, 3.288, 6.053], [3.498, 1.451, 12.786], [9.007, 8.393, 5.91], [4.523, 10.687, 12.928], [3.984, 0.674, 7.658], [2.973, 6.073, 6.222], [8.116, 2.613, 7.034], [3.692, 1.853, 5.299], [8.623, 4.52, 14.0], [1.819, 4.179, 9.299], [9.042, 3.619, 7.882], [3.614, 4.779, 5.399], [7.008, 1.477, 5.098], [8.654, 10.053, 14.311], [8.846, 6.849, 5.357], [2.281, 7.822, 12.799], [4.864, 6.904, 14.247], [8.65, 8.45, 7.508], [5.913, 5.393, 8.615], [3.035, 1.342, 8.746], [7.926, 2.309, 11.621], [9.22, 2.616, 10.651], [3.724, 2.679, 11.559], [5.585, 6.771, 12.814], [6.681, 8.009, 12.809], [4.496, 7.012, 11.627], [7.038, 2.917, 5.868], [7.937, 9.666, 9.739], [1.665, 5.462, 6.973], [5.318, 2.888, 11.538], [0.248, 6.773, 21.846], [1.353, 3.536, 17.571], [2.674, 5.03, 17.768], [7.888, 8.514, 19.837], [5.168, 1.519, 20.032], [9.042, 6.812, 18.241], [7.932, 3.262, 21.792], [3.436, 10.36, 18.04], [0.243, 3.273, 21.851], [6.766, 9.39, 14.116], [2.545, 8.419, 17.732], [10.344, 6.94, 16.475], [5.03, 6.806, 16.187], [0.241, 10.276, 21.852], [6.64, 5.014, 21.419], [7.617, 8.493, 17.712], [9.028, 10.253, 18.073], [10.258, 8.254, 13.146], [8.808, 1.574, 16.172], [3.875, 6.752, 18.21], [7.888, 5.011, 19.834], [7.932, 10.259, 21.798], [5.167, 5.019, 20.029], [1.39, 8.524, 21.423], [-0.082, 1.521, 20.035], [2.512, 1.696, 17.644], [2.638, 8.53, 19.836], [6.108, 0.633, 12.59], [0.797, 1.188, 16.808], [7.888, 1.51, 19.839], [5.167, 8.522, 20.031], [9.01, 3.215, 18.219], [5.123, 3.217, 16.337], [-0.084, 8.523, 20.036], [4.052, 3.269, 20.318], [6.639, 8.514, 21.422], [9.464, 5.044, 16.456], [6.422, 8.601, 15.875], [1.388, 1.524, 21.426], [7.937, 6.758, 21.792], [9.303, 3.268, 20.321], [6.529, 3.396, 17.794], [5.491, 3.267, 21.846], [2.684, 10.275, 21.797], [2.747, 3.766, 12.071], [3.9, 3.235, 18.15], [7.85, 5.001, 17.711], [9.959, 10.289, 16.166], [10.228, 3.086, 16.402], [3.362, 2.023, 15.861], [3.844, 8.42, 16.303], [7.483, 1.447, 17.727], [2.639, 5.022, 19.833], [2.689, 6.774, 21.787], [2.686, 3.277, 21.795], [9.305, 6.768, 20.32], [3.93, 5.026, 16.212], [0.566, 10.631, 14.186], [1.401, 6.577, 17.675], [9.301, 10.27, 20.324], [6.637, 1.514, 21.424], [5.965, 1.418, 16.317], [5.495, 6.767, 21.843], [4.056, 6.77, 20.315], [6.58, 6.653, 17.565], [-0.083, 5.018, 20.035], [0.644, 3.135, 14.679], [0.881, 8.917, 16.78], [1.393, 5.021, 21.421], [4.051, 10.271, 20.322], [5.49, 10.267, 21.85], [2.638, 1.528, 19.84], [1.963, 1.771, 14.291], [6.48, 4.794, 15.583], [8.98, 8.394, 16.184], [1.315, 4.524, 11.026], [4.971, 10.155, 16.526], [9.617, 1.239, 9.854], [10.304, 4.205, 13.264], [0.862, 6.646, 14.812]]}, "run_times": ["melt and quench of 2 cells with the learned potential PET-MAD, 64 runs (152 atoms): 2,771 to 5,399 s each on 4 vCPUs (AMD EPYC, Intel Xeon).", "r²SCAN relaxation, 128 runs (152 atoms): 72 to 537 s each on 16 vCPUs (AMD EPYC, Intel Xeon).", "HSE06 single point, 4 runs (152 atoms): 340 to 747 s each on 16 vCPUs (AMD EPYC, Intel Xeon)."]}